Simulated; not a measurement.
{"formula": "TlNiF3", "space_group": "P6_3/mmc", "property": "band gap and magnetic moments under pressure", "method": {"name": "r²SCAN+U (U = 2.4 eV on Ni), from cells of slightly less and more volume with the shape and atoms relaxed, at 0 K", "program": "dft", "known_error": "In our tests of r²SCAN on nine mostly stiff crystals without moments, the gap's dE/d ln V was on average 1.0 eV from the measured one and its dE/dP 7 meV per GPa, though a soft crystal's error per GPa can be many times that, and those tests say nothing of a magnet's slopes."}, "notes": ["The slopes leave out spin–orbit coupling, which can change them.", "The remaining notes are on the crystal's structure and ground state.", "In our tests on five chlorides and bromides, the gap in r²SCAN with a U was up to 1.5 eV too narrow. We have tested no fluoride, whose gap may be several eV too narrow.", "r²SCAN+U can choose the wrong magnetic order, or give one to a crystal that really has none."], "caution": "Some of these results are doubtful; see the notes after them.", "values": {"gap_slope_with_pressure_meV_per_GPa": -5.1, "gap_slope_with_log_volume_eV": 0.38, "least_direct_gap_slope_with_log_volume_eV": 0.42, "log_moment_slope_with_log_volume": 0.04, "hydrostatic_bulk_modulus_GPa": 74.5}, "structure": {"cell": {"a": 5.857, "c": 14.327}, "sites": [["Tl", "2b", 0, 0, 0.25], ["Tl", "4f", "1/3", "2/3", 0.0949], ["Ni", "2a", 0, 0, 0], ["Ni", "4f", "1/3", "2/3", 0.6545], ["F", "6h", 0.5183, 0.0366, 0.25], ["F", "12k", 0.1658, 0.3316, 0.5794]], "relaxed_in": "r²SCAN+U (U = 2.4 eV on Ni)", "starting_structure": "a calculated one from the Materials Cloud three-dimensional crystals database, as copied in the data set Massive Atomic Diversity"}, "ground_state": {"method": "r²SCAN+U", "program": "dft", "energy_above_hull_meV_per_atom": 0, "band_gap_eV": 4.18, "band_gap_with_spin_orbit_eV": 4.12, "magnetic_order": "ferrimagnetic"}, "notes_on_the_results": {"notes": ["With 2% less and more volume (steps of 0.02 in ln V), and the shape and atoms relaxed, in the same magnetic order, the pressure changes by +1.56 and −1.42 GPa, which is a bulk modulus of 74.5 GPa. Each 1% of volume changes a by 0.36% and c by 0.28%.", "The r²SCAN+U gap changes by −9 meV when squeezed and by +6 meV when stretched, so dE/d ln V is 0.38 eV and dE/dP is −5.1 meV per GPa.", "The least direct gap changes by −10 meV when squeezed and by +7 meV when stretched, so its dE/d ln V is 0.42 eV and its dE/dP is −5.6 meV per GPa.", "The integral of the spin density's size, which is 0.39 μB per atom, changes by −0.07% when squeezed and by +0.07% when stretched, so d ln m/d ln V is 0.04. The net moment doesn't change.", "A slope of under 1 eV in the volume is within the method's error, so even its sign is unsure."]}, "run_times": {"this_property": ["r²SCAN+U relaxation in a fixed cell, 5 runs (30 atoms, 147 k-points, spin-polarised): from 28 s (2 steps) to 48 s (5 steps) on 16 vCPUs (AMD EPYC), summing to 3.0 min.", "r²SCAN+U single point with band energies, 3 runs (30 atoms, 147 k-points, bands at 23 k-points, spin-polarised): 23 to 27 s each on 16 vCPUs (AMD EPYC), summing to 76 s.", "Together these used 69 vCPU-minutes."]}}